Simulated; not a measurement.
{"formula": "Sr3Ti2O7", "space_group": "I4/mmm", "property": "elastic stiffness", "method": {"name": "r²SCAN, from the stresses under strains of about 1% with the atoms relaxed, at 0 K", "program": "dft", "known_error": "In our tests of r²SCAN on semiconductors and insulators without moments, the bulk modulus was typically 6% from the measured one (167 crystals), and the shear modulus 4%, mostly too high (57)."}, "notes": ["The constants are the independent ones, in Voigt's notation, with x along a and y in the plane of a and b.", "The first three moduli are a polycrystal's, as Hill's means of Reuss's and Voigt's bounds, and they give the sound speeds and the Debye temperature. The hydrostatic bulk modulus is a single crystal's, in the limit of zero pressure. The minimum conductivity is Cahill's estimate of what vibrations alone would carry in the same solid fully disordered, at high temperature, and isn't the crystal's.", "An elastically stable crystal can still have unstable vibrations.", "The remaining notes are on the crystal's structure and ground state.", "The gap in r²SCAN is typically 20 to 30% too narrow, by our tests."], "structure": {"cell": {"a": 3.903, "c": 20.343}, "sites": [["Sr", "2a", 0, 0, 0], ["Sr", "4e", 0, 0, 0.1843], ["Ti", "4e", 0, 0, 0.4024], ["O", "2b", 0, 0, 0.5], ["O", "4e", 0, 0, 0.3065], ["O", "8g", 0, 0.5, 0.0961]], "relaxed_in": "r²SCAN", "starting_structure": "a measured one from the Crystallography Open Database"}, "values": {"bulk_modulus_GPa": 154, "shear_modulus_GPa": 92.7, "young_modulus_GPa": 232, "poisson_ratio": 0.25, "elastically_stable": true, "elastic_constants_GPa": {"C11": 293, "C12": 81.4, "C13": 91.4, "C33": 273, "C44": 83.0, "C66": 102}, "density_g_per_cm3": 5.04, "hydrostatic_bulk_modulus_GPa": 154, "bulk_modulus_bounds_GPa": [154, 154], "shear_modulus_bounds_GPa": [92.2, 93.2], "universal_anisotropy_index": 0.05, "bulk_over_shear_modulus": 1.66, "young_moduli_along_x_y_z_GPa": [253, 253, 229], "linear_compressibilities_along_x_y_z_per_TPa": [2.12, 2.12, 2.24], "longitudinal_sound_speed_km_per_s": 7.42, "transverse_sound_speed_km_per_s": 4.29, "mean_sound_speed_km_per_s": 4.76, "debye_temperature_K": 604, "minimum_lattice_thermal_conductivity_W_per_m_K": 1.6}, "ground_state": {"method": "r²SCAN", "program": "dft", "energy_above_hull_meV_per_atom": 0, "magnetic_order": "none"}, "run_times": {"this_property": ["r²SCAN relaxation in a fixed cell for the elastic constants, 3 runs (12 atoms, 128 k-points): from 14 s (5 steps) to 25 s (8 steps) on 16 vCPUs (AMD EPYC), summing to 55 s.", "r²SCAN relaxation in a fixed cell for the elastic constants, 2 runs (12 atoms, 128 k-points): 13 s (4 steps) and 27 s (5 steps) on 4 vCPUs (AMD EPYC).", "Together these used 17 vCPU-minutes."]}}